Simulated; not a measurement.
{"formula": "BaNi2(AsO4)2", "space_group": "R-3", "property": "phonon spectrum", "method": {"name": "harmonic phonons by finite displacements in r²SCAN+U", "program": "The DFT code for the forces and phonopy 4.13 for the interpolation, with our own scripts for the force constants and sums", "known_error": "In our tests of r²SCAN on magnetic insulators, mostly with a U, the highest optical frequency at Γ, without any longitudinal shift, was typically 1% from the measured one and at worst 35% (17 crystals), and the entropy, which lacks the spins' part, up to 22% too low (4)."}, "notes": ["The force constants are from frozen waves at 8 distinct wavevectors, on a superlattice that is at least 9 Å across. One 10.5 Å across wasn't run, since it might have passed our limits on one calculation's memory, time or number of runs.", "Its magnetic state has less symmetry than its space group, as has any distortion that comes with it, which can split modes, and where it makes two kinds of one named point, the softer is listed.", "The LO–TO splitting is from Born charges and ε∞ found by perturbation theory with PBEsol+U, on the crystal as relaxed in PBEsol+U, with a U of 6.2 eV on Ni, so the longitudinal modes and the highest frequency are less sure than the rest.", "On a superlattice under 10 Å across the displacements may be off by 5% or more, since it has few of the long waves on which they rest.", "The sums over the modes are given whether or not the crystal survives to each temperature, and leave out anharmonicity, thermal expansion and the spins' part.", "An instability between the calculated wavevectors could be missed, as could a weak one to a uniform strain.", "The Debye temperature is that of a Debye spectrum with the same mean frequency, and can lie far from the usual one, which rests on the sound waves.", "The dispersion's lines are in the reciprocal axes of the conventional cell, and run from Γ up to the wave that doubles the primitive cell. A point with * is interpolated, which is least sure for the lowest branches, and can make a real mode imaginary. At ζ = 0 the longitudinal modes have their shift for that direction. On a superlattice under 10 Å across, a low mode with * can be off by half or more, as one was in our test of HfVGe. The moments make some equivalent directions unlike. Each line is only one of those, and its indices don't say which.", "Wavevectors q are in the reciprocal axes of the conventional cell.", "The remaining notes are on the crystal's structure and ground state.", "In our tests on oxides of divalent Mn or Ni, the gap in r²SCAN with a U was mostly too narrow, by up to 1.8 eV.", "r²SCAN+U can choose the wrong magnetic order, or give one to a crystal that really has none."], "values": {"has_imaginary_modes": false, "highest_frequency_cm-1": 906, "optical_frequencies_at_gamma_cm-1": [77, 77, 84, 154, 154, 176, 176, 178, 190, 191, 201, 265, 265, 267, 270, 271, 373, 373, 376, 381, 381, 393, 438, 444, 450, 450, 450, 450, 751, 751, 762, 763, 767, 805, 862, 904], "frequencies_at_zone_boundary_cm-1": {"q = (0, 0, 3/2)": [52, 52, 55, 60, 60, 99, 140, 140, 168, 169, 178, 206, 223, 224, 254, 255, 266, 266, 267, 364, 364, 391, 391, 393, 429, 442, 444, 448, 448, 451, 451, 751, 751, 762, 763, 797, 805, 903, 906], "q = (1/2, 0, 1/2)": [57, 68, 88, 102, 110, 126, 162, 168, 169, 177, 184, 184, 204, 206, 236, 240, 260, 272, 274, 347, 355, 371, 378, 382, 402, 413, 423, 471, 475, 483, 487, 755, 758, 777, 784, 786, 832, 866, 874], "q = (0, 1/2, 1)": [60, 67, 87, 115, 115, 146, 153, 159, 162, 165, 184, 186, 196, 199, 239, 259, 260, 269, 274, 350, 355, 371, 374, 393, 397, 405, 423, 471, 480, 482, 484, 755, 758, 775, 784, 787, 830, 869, 871]}, "dispersion_cm-1": {"(ζ, 0, 0)": {"ζ = 0": [0, 0, 0, 77, 84, 88, 154, 154, 176, 178, 190, 191, 195, 201, 265, 267, 270, 271, 277, 373, 373, 376, 381, 386, 393, 438, 444, 450, 450, 450, 500, 751, 762, 763, 767, 805, 821, 862, 904], "ζ = 3/4*": [51, 63, 72, 85, 89, 125, 148, 153, 168, 177, 183, 195, 203, 212, 243, 256, 258, 269, 278, 354, 365, 373, 378, 398, 403, 408, 435, 462, 464, 474, 491, 752, 760, 768, 773, 793, 819, 880, 889], "ζ = 3/2": [60, 67, 87, 115, 115, 146, 153, 159, 162, 165, 184, 186, 196, 199, 239, 259, 260, 269, 274, 350, 355, 371, 374, 393, 397, 405, 423, 471, 480, 482, 484, 755, 758, 775, 784, 787, 830, 869, 871]}, "(ζ, ζ, 0)": {"ζ = 0": [0, 0, 0, 77, 84, 88, 154, 154, 176, 178, 190, 191, 195, 201, 265, 267, 270, 271, 277, 373, 373, 376, 381, 386, 393, 438, 444, 450, 450, 450, 500, 751, 762, 763, 767, 805, 821, 862, 904], "ζ = 1/3*": [58, 81, 83, 111, 126, 138, 144, 147, 155, 168, 176, 179, 220, 228, 236, 246, 250, 263, 286, 336, 354, 377, 380, 387, 399, 409, 421, 464, 468, 491, 493, 754, 755, 782, 786, 809, 810, 866, 870], "ζ = 1/2": [60, 67, 87, 115, 115, 146, 153, 158, 162, 166, 184, 186, 196, 199, 239, 259, 260, 271, 273, 351, 356, 371, 374, 393, 396, 404, 423, 471, 480, 482, 484, 754, 759, 776, 784, 787, 830, 869, 871]}, "(0, 0, ζ)": {"ζ = 0": [0, 0, 0, 77, 77, 121, 154, 154, 176, 176, 178, 190, 191, 201, 265, 265, 267, 270, 271, 373, 373, 381, 381, 393, 426, 441, 444, 450, 450, 450, 450, 751, 751, 762, 763, 797, 805, 901, 904], "ζ = 3/4*": [30, 30, 35, 72, 72, 111, 146, 147, 170, 170, 178, 204, 208, 208, 263, 263, 266, 267, 267, 367, 367, 387, 387, 393, 427, 441, 445, 449, 449, 450, 451, 751, 751, 762, 763, 797, 805, 902, 905], "ζ = 3/2": [52, 52, 55, 60, 60, 99, 140, 140, 168, 169, 178, 206, 223, 224, 254, 255, 266, 266, 267, 364, 364, 391, 391, 393, 429, 442, 444, 448, 448, 451, 451, 751, 751, 762, 763, 797, 805, 903, 906]}}, "density_of_states": {"bin_width_cm-1": 50, "percent_of_modes": [1, 10, 6, 15, 8, 9, 1, 13, 6, 10, 0, 0, 0, 0, 0, 13, 3, 5, 0]}, "mean_frequency_cm-1": 376, "mean_frequency_by_element_cm-1": {"Ba": 78, "Ni": 230, "As": 331, "O": 462}, "debye_temperature_of_the_mean_frequency_K": 722, "widest_gap_cm-1": 248, "branch_groups": [{"branches": 19, "range_cm-1": [0, 286], "kinetic_energy_percent": {"O": 37, "Ni": 27, "As": 20, "Ba": 16}}, {"branches": 12, "range_cm-1": [336, 502], "kinetic_energy_percent": {"O": 84}}, {"branches": 6, "range_cm-1": [750, 833], "kinetic_energy_percent": {"O": 87, "As": 13}}, {"branches": 2, "range_cm-1": [862, 906], "kinetic_energy_percent": {"O": 82, "As": 17}}], "zero_point_energy_meV_per_atom": 70.0, "vibrational_free_energy_meV_per_atom": {"50 K": 70, "100 K": 68, "200 K": 58, "298 K": 41, "600 K": -47, "1000 K": -219}, "vibrational_entropy_J_per_K_mol_atoms": {"50 K": 1.6, "100 K": 5.5, "200 K": 13.5, "298 K": 20.2, "600 K": 34.9, "1000 K": 46.9}, "isochoric_heat_capacity_J_per_K_mol_atoms": {"50 K": 3.3, "100 K": 8.3, "200 K": 14.9, "298 K": 18.6, "600 K": 22.8, "1000 K": 24.1}, "isochoric_specific_heat_at_298_K_J_per_g_K": 0.454, "mean_on_site_force_constant_N_per_m": {"Ba": 59, "Ni": 214, "As": 768, "O": 256}, "rms_displacement_along_one_axis_at_298_K_Å": {"Ba": 0.105, "Ni": 0.073, "As": 0.068, "O": 0.09}, "rms_displacement_along_one_axis_at_0_K_Å": {"Ba": 0.042, "Ni": 0.039, "As": 0.034, "O": 0.057}, "rms_displacement_by_axis_at_298_K_Å": {"Ba": {"c": 0.116, "perpendicular to c": 0.1}, "Ni": {"c": 0.087, "perpendicular to c": 0.066}, "As": {"c": 0.075, "perpendicular to c": 0.064}, "O": {"c": 0.099, "perpendicular to c": 0.085}}}, "structure": {"cell": {"a": 4.961, "c": 23.678}, "sites": [["Ba", "3a", 0, 0, 0], ["Ni", "6c", 0, 0, 0.1688], ["As", "6c", 0, 0, 0.4268], ["O", "6c", 0, 0, 0.3566], ["O", "18f", 0.01, 0.3341, 0.1157]], "relaxed_in": "r²SCAN+U (U = 2.4 eV on Ni)", "starting_structure": "a measured one from the Crystallography Open Database"}, "ground_state": {"method": "r²SCAN+U", "program": "dft", "energy_above_hull_meV_per_atom": 0, "magnetic_order": "antiferromagnetic"}, "notes_on_the_results": {"notes": ["The optical frequencies at Γ are without the shift of the longitudinal modes, which takes none above the highest.", "The zone's boundary is listed only where a wave doubles the cell. The softest mode there has 36% of its kinetic energy on Ni, 34% on As and 30% on O, and moves the atoms mostly perpendicular to c.", "The forces are those of its calculated antiferromagnetic order at 0 K."]}, "run_times": {"this_property": ["r²SCAN+U single point, 190 runs (spin-polarised): from 17 s (26 atoms, 48 k-points) to 94 s (52 atoms, 24 k-points) on 16 vCPUs, summing to 2.2 h.", "PBEsol+U single point, 2 runs (26 atoms, spin-polarised): 11 s (36 k-points) and 24 s (128 k-points) on 16 vCPUs (AMD EPYC).", "PBEsol+U relaxation (26 atoms, 36 k-points, spin-polarised, 6 steps): 26 s on 16 vCPUs (AMD EPYC).", "PBEsol+U single point with band energies, 2 runs (26 atoms, 128 k-points, spin-polarised): 30 s (bands at 7 k-points) and 77 s (bands at 136 k-points) on 16 vCPUs (AMD EPYC).", "PBEsol+U DFPT permittivity and Born charges with their ground state (26 atoms, 36 k-points, 96-point k-mesh for the field's response in a reduced basis, spin-polarised): 5.9 min on 16 vCPUs (AMD EPYC).", "phonopy, phonon spectrum and thermal properties from given force constants (13 atoms): 20 s on 4 vCPUs (Intel Xeon).", "phonopy, phonon density of states from given force constants (13 atoms): 9 s on 4 vCPUs (Intel Xeon).", "phonopy, phonon dispersion from given force constants (13 atoms): 1 s on 4 vCPUs (Intel Xeon).", "Together these used 37 vCPU-hours."]}}